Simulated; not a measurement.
{"formula": "Fr2KEuF6", "space_group": "Fm-3m", "property": "effective masses", "method": {"name": "r²SCAN without spin–orbit coupling or phonons, as the bare bands' conductivity masses, averaged over each edge's carriers at 300 K", "program": "The DFT code and BoltzTraP2 26.3.1"}, "notes": ["The distance to the next band is the least at one k-point, among the states within 0.1 eV of the edge.", "The masses are averaged over magnetic domains.", "A density-of-states mass is that of one band with both spins which would hold as many carriers.", "Spin–orbit coupling on its heavy atoms can change the masses markedly.", "The moments are held in their order, which a real crystal may have lost at 300 K. Another order, even of nearly the same energy, can halve or double a heavy mass.", "Values are capped at 50 mₑ. A heavier mass is only rough, and the interpolation's noise can make it far too light.", "The remaining notes are on the crystal's structure and ground state.", "Nearly all the compounds of Fr from which the hull is built are copies of like elements' compounds, so a missing competing phase is likelier than usual.", "r²SCAN puts Eu's filled 4f levels too high, which narrows the gap of a compound of divalent Eu or closes it, and its volume can be 5% too small. It also binds trivalent Eu too weakly, by about 0.6 eV for each Eu atom beyond its usual error, in our test against measurement.", "Beside the open 4f shell of trivalent Ce, Eu or Yb, the gap in r²SCAN usually opens at the 4f levels, and was 4 to 8 times too narrow in our tests on five oxides.", "With spin–orbit coupling a gap in r²SCAN is usually too narrow, so it needn't be nearer the real one than the gap without.", "r²SCAN can choose the wrong magnetic order, or give one to a crystal that really has none."], "caution": "Some of these results are doubtful; see the notes after them.", "values": {"electron_mass_mₑ": "over 50", "electron_density_of_states_mass_mₑ": 18, "effective_density_of_conduction_states_at_300_K_per_cm3": 2e+21, "conduction_bottom_at": "L", "distance_to_the_next_conduction_band_of_its_spin_eV": 3.98, "distance_to_the_conduction_bottom_of_the_other_spin_eV": 3.73, "hole_mass_mₑ": "over 50", "hole_density_of_states_mass_mₑ": 34, "effective_density_of_valence_states_at_300_K_per_cm3": 4.9e+21, "valence_top_at": "Γ", "distance_to_the_next_valence_band_of_its_spin_eV": 0.0, "distance_to_the_valence_top_of_the_other_spin_eV": 2.06}, "structure": {"cell": {"a": 9.594}, "sites": [["Fr", "8c", 0.25, 0.25, 0.25], ["K", "4a", 0, 0, 0], ["Eu", "4b", 0.5, 0.5, 0.5], ["F", "24e", 0.2681, 0, 0]], "relaxed_in": "r²SCAN", "starting_structure": "a guess, made by putting other elements into another crystal's structure, with its cell estimated from like compounds, by learned potentials and a fit to DFT's volumes"}, "ground_state": {"method": "r²SCAN", "program": "dft", "energy_above_hull_meV_per_atom": 0, "magnetic_order": "ferromagnetic", "kind_of_order_is_decided_in_this_method": false}, "notes_on_the_results": {"notes": ["Electrons, whose edge lies at L: 270 mₑ in all directions. Their density-of-states mass, that of one band with both spins which would hold as many carriers as all their valleys do, is 18.4 mₑ. At the edge's own wavevector, the next band of its spin lies 5.98 eV higher. Among the states within 0.1 eV of the edge, that vertical distance falls to about 3.98 eV. The other spin's edge lies about 3.73 eV higher.", "Holes, whose edge lies at Γ: 270 mₑ in all directions. Their density-of-states mass, that of one band with both spins which would hold as many carriers as all their valleys do, is 33.8 mₑ. Two bands of one spin meet at the edge, to within 5 meV. The other spin's edge lies about 2.06 eV lower.", "The gap of these bands, 0.97 eV, is well under HSE06's, 5.28, so their edges may be other states than the real ones, or have other shapes.", "The remaining notes are on the crystal's structure and ground state.", "Its Eu has a moment of about 6 μB, which marks it as trivalent, or nearly so. The real trivalent ion has no moment in its ground state, since its orbital moment, which is left out here, cancels its spin. r²SCAN also puts its one empty majority-spin 4f level at or just above the Fermi level, which closes any real gap or makes it far too narrow.", "The magnetic order is undecided, since the lowest states are too close to rank with confidence.", "A distortion to a lower symmetry strains the crystal by up to 0.4% and shifts atoms by up to 0.03 Å, which is averaged out in the structure that is given."], "on_the_method": {"known_error": "We have no test on magnets or on bands as narrow as its electrons' and holes', whose masses depend strongly on the functional, and whose real carriers often hop as small polarons."}}, "run_times": {"this_property": ["r²SCAN single point with band energies, 4 runs (10 atoms, 6×6×6 k-mesh, spin-polarised): from 13 s (bands at 32 k-points) to 33 s (bands at 320 k-points) on 16 vCPUs (AMD EPYC), summing to 97 s.", "BoltzTraP2, band interpolation and Boltzmann transport (10 atoms, 4 bands, 32 irreducible k-points): 4 s on 4 vCPUs (AMD EPYC).", "Together these used 26 vCPU-minutes."]}}